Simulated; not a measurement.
{"formula": "Ca3YSb2", "space_group": "Immm", "property": "electric field gradients and quadrupole couplings", "method": {"name": "r²SCAN+rVV10", "program": "dft", "known_error": "In our tests on 74 crystals, 83 quadrupole couplings of various elements lay typically 10% from the measured ones, and within 25% four times in five, though small ones can be far off."}, "notes": ["The gradients are for atoms at rest. Vzz is the tensor's principal value of largest size. A coupling is the size of eQVzz/h, for the isotope's tabulated quadrupole moment Q (Stone, IAEA, INDC(NDS)-0833, 2021). A site's number counts its element's sites in the structure's order.", "Spin–orbit coupling is left out, which can move the gradients at and beside Sb. In our tests it moved some heavy elements' by next to nothing, and Bi's in Bi₂Se₃ by over half."], "caution": "Some of these results are doubtful; see the notes after them.", "values": {"sites": {"Ca1": {"Vzz_1e21_V_per_m2": -1.72, "asymmetry": 0.55, "isotope": "43Ca", "quadrupole_coupling_size_MHz": 1.69, "highest_NQR_line_MHz": 0.351}, "Ca2": {"Vzz_1e21_V_per_m2": -2.2, "asymmetry": 0.06, "isotope": "43Ca", "quadrupole_coupling_size_MHz": 2.17, "highest_NQR_line_MHz": 0.464}, "Y": {"Vzz_1e21_V_per_m2": 2.51, "asymmetry": 0.38}, "Sb": {"Vzz_1e21_V_per_m2": 2.63, "asymmetry": 0.87, "Vzz_axis": "along b", "isotope": "121Sb", "quadrupole_coupling_size_MHz": 34.5, "highest_NQR_line_MHz": 9.33}}}, "structure": {"cell": {"a": 4.646, "b": 4.787, "c": 16.554}, "sites": [["Ca", "2a", 0, 0, 0], ["Ca", "4j", 0.5, 0, 0.1747], ["Y", "2c", 0.5, 0.5, 0], ["Sb", "4j", 0.5, 0, 0.3663]], "relaxed_in": "r²SCAN+rVV10", "starting_structure": "a calculated one from the Alexandria database"}, "ground_state": {"method": "r²SCAN+rVV10", "program": "dft", "energy_above_hull_meV_per_atom": 53, "magnetic_order": "none"}, "notes_on_the_results": {"notes": ["By Löwdin's projections, Sb's p orbital along the axis of Vzz holds 1.40 electrons, and the two across it 1.40 each on average. These counts move charge from anions to cations, so they compare only between sites with like neighbours, and to about 0.03 electron. In our tests an imbalance of under 0.2 electron followed the gradient poorly.", "At Ca1, Ca2 and Y, a coarser mesh of k-points may change the gradient by up to a quarter, or by 0.04 × 10²¹ V/m² where it is small.", "Where the asymmetry is near 1, Vzz's sign and axis say little."]}, "run_times": {"this_property": ["r²SCAN+rVV10 single point with electric field gradients, 2 runs (6 atoms): 12 s (1,125 k-points) and 13 s (2,304 k-points) on 16 vCPUs (AMD EPYC).", "r²SCAN+rVV10 single point (6 atoms, 512 k-points): 35 s on 4 vCPUs (Intel Xeon).", "Together these used 9.0 vCPU-minutes."]}}